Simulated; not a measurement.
{"formula": "FePd2Se6", "space_group": "C2/m", "property": "plasma frequency and Fermi velocity", "method": {"name": "r²SCAN+rVV10", "program": "The DFT code and BoltzTraP2 26.3.1", "known_error": "In our tests on 28 metals, its plasma frequencies missed the measured ones by 13% in the median and were mostly too high, most of all in the magnets Fe and FeSn, at 1.7 and 2.6 times the measured."}, "notes": ["BoltzTraP2 interpolated the bands from 2180 irreducible k-points. The sums over the Fermi surface are at 300 K, without spin–orbit coupling. The plasma frequency is Drude's, unscreened. All electrons are taken to have one mean free path λ, which isn't calculated. Correlations that make electrons heavier are left out.", "These are the figures of the magnetic order that is given, and can change much with that order.", "The remaining notes are on the crystal's structure and ground state.", "Without a U, r²SCAN+rVV10 can turn an insulating sulfide or selenide with moments into a metal, as r²SCAN did GaV₄S₈ in our tests, though most such metals had no gap in HSE06 either.", "r²SCAN+rVV10 can give a metal moments that are too large, or that the real one lacks, and can choose the wrong order."], "caution": "The crystal's structure or ground state is in some doubt; see the notes after the results.", "values": {"plasma_frequency_eV": 1.67, "rms_fermi_velocity_1e5_m_per_s": 2.95, "resistivity_times_mean_free_path_1e-16_ohm_m2": 55.9, "lowest_plasma_frequency_eV": 1.52, "highest_plasma_frequency_eV": 1.88, "resistivity_times_mean_free_path_along_best_axis_1e-16_ohm_m2": 47.0, "resistivity_times_mean_free_path_along_worst_axis_1e-16_ohm_m2": 64.9}, "structure": {"cell": {"a": 11.399, "b": 3.633, "c": 11.806, "beta": 128.32}, "sites": [["Fe", "2a", 0, 0, 0], ["Pd", "4i", 0.3353, 0, 0.6691], ["Se", "4i", 0.0901, 0, 0.4205], ["Se", "4i", 0.2388, 0, 0.24], ["Se", "4i", 0.4213, 0, 0.0783]], "relaxed_in": "r²SCAN+rVV10", "starting_structure": "a calculated one from the Alexandria database"}, "ground_state": {"method": "r²SCAN+rVV10", "program": "dft", "energy_above_hull_meV_per_atom": 67, "magnetic_order": "antiferromagnetic"}, "notes_on_the_results": {"notes": ["The plasma frequency is 1.88 eV along b, 1.58 at 16° from c and 1.52 at 16° from the normal to the bc plane, with a root mean square of 1.67. On their own k-mesh, these sums have 0.26 states per eV and atom at the Fermi level.", "The resistivity times λ is 47.0 × 10⁻¹⁶ Ω m² along b, 58.9 at 16° from the normal to the bc plane and 64.9 at 16° from c, with a harmonic mean of 55.9.", "The remaining notes are on the crystal's structure and ground state.", "In its magnetic order, a distortion strains the crystal by up to 0.6% and shifts atoms by up to 0.02 Å, which is averaged out in the structure that is given."]}, "run_times": {"this_property": ["r²SCAN+rVV10 single point with band energies, 12 runs (18 atoms, 270 k-points, spin-polarised): from 3.2 min to 7.7 min (both of those: bands at 436 k-points) on 16 vCPUs, summing to 63 min.", "BoltzTraP2, band interpolation and Boltzmann transport, 4 runs (18 atoms, 14 bands): from 3 s (114 irreducible k-points) to 20 s (2,180 irreducible k-points) on 4 vCPUs (AMD EPYC), summing to 30 s.", "Together these used 17 vCPU-hours."]}}